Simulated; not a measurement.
{"formula": "Ba4SrTa3O12", "space_group": "Im-3m", "property": "optical response and colour of a metal", "method": {"name": "r²SCAN", "program": "dft", "known_error": "In our tests on 21 metals, its reflectance near 633 nm missed the measured one by 4 percentage points in the median, but by 19 to 28 in copper, TiN and AuAl₂, and in an earlier test by 38 in VN."}, "notes": ["The spectrum is that of independent particles, without local fields or spin–orbit coupling. The free electrons' damping isn't calculated, but taken as 0.1 eV. The transitions between bands are smeared by 0.1 eV, and their lifetimes, which would smooth peaks and dips, are left out.", "A reflectance is a flat surface's at normal incidence, and the colour is that of its mirror reflection in daylight. They and ε are means over polarisations. The film is free-standing and has that mean ε, and the sunlight is AM1.5G. The sphere is far smaller than the wavelength, and a value for a range is a mean over photon energy.", "The lowest plasmon is taken as the first energy at which ε₁ rises through zero with an ε₂ under 2, or under 5 if that zero is sharp. The strongest peak of energy loss can lie far higher."], "caution": "The crystal's structure or ground state is in some doubt; see the notes after the results.", "structure": {"cell": {"a": 8.422}, "sites": [["Ba", "8c", 0.25, 0.25, 0.25], ["Sr", "2a", 0, 0, 0], ["Ta", "6b", 0, 0.5, 0.5], ["O", "12d", 0.25, 0, 0.5], ["O", "12e", 0.2738, 0, 0]], "relaxed_in": "r²SCAN", "starting_structure": "a calculated one from the Alexandria database"}, "values": {"unscreened_plasma_energy_of_free_electrons_eV": 2.08, "lowest_plasmon_eV": 0.99, "interband_onset_eV": null, "width_of_clear_window_above_plasmon_eV": 0.55, "reflectance_percent": {"450 nm": 12, "550 nm": 9, "633 nm": 7, "650 nm": 7}, "permittivity_at_633_nm": {"ε1": 2.9, "ε2": 0.35}, "interband_ε2": {"0.5 eV": 0.42, "0.75 eV": 0.0, "1 eV": 0.0, "1.25 eV": 0.13, "1.5 eV": 0.8, "2 eV": 0.22, "3 eV": 0.05, "5 eV": 5.1}, "colour_CIELAB": {"L*": 36, "a*": -2, "b*": -8, "C*": 8}, "sunlight_absorbed_by_an_opaque_piece_percent": 83, "daylight_through_a_10_nm_film_percent": 97, "absorption_of_a_small_sphere_in_water_um2_per_um3": {"400 to 700 nm": 0.75, "700 to 1350 nm": 3.1}, "mean_interband_ε2_from_800_to_2500_nm": 0.17}, "ground_state": {"method": "r²SCAN", "program": "dft", "energy_above_hull_meV_per_atom": 78, "magnetic_order": "none"}, "notes_on_the_results": {"notes": ["With the transitions between bands, the lowest plasmon lies at 0.99 eV, where the mean ε₁ rises through zero and ε₂, with the free electrons' part, is 0.44.", "Up to 8 eV, the mean ε₂ of the transitions between bands has local peaks of 1.2 at 1.6 eV, 5.3 at 5.1 eV, 5.4 at 6.5 eV and 5.6 at 7.7 eV. It is already over 1 at 0.3 eV, the lowest energy that is looked at, so no onset is given. But it falls under 1 higher up. Counting only energies below 5 eV, it stays there longest from 1.69 eV, and that stretch ends at 4.69 eV. It stays under 1 from the plasmon up to 1.54 eV, which is a clear window of 0.55 eV.", "Between 0.5 and 5 eV, a small sphere of it in water absorbs with its most prominent peak at 0.76 eV, where its cross-section for each volume is 83 μm² per μm³ and ε is −3.4 + 0.97i. The sphere's plasmon needs ε₁ near −3.5 and a small ε₂.", "The remaining notes are on the crystal's structure and ground state.", "The ground state's Fermi level lies about 0.3 eV above a gap of about 3.5 eV, with 1 electron between them for every 20 atoms. A functional without exact exchange, or a high symmetry, can spread out a carrier that the real crystal traps."]}, "run_times": {"this_property": ["r²SCAN single point with independent-particle optics (20 atoms, 6×6×6 k-mesh, 214 bands, k·p interpolation between the k-points): 2.4 min on 4 vCPUs (Intel Xeon)."]}}